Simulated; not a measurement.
{"formula": "Ba8PtIn2", "space_group": "C2/m", "property": "magnetic moments under pressure", "method": {"name": "r²SCAN, from cells of slightly less and more volume with the shape and atoms relaxed, at 0 K", "program": "dft", "known_error": "In our tests of r²SCAN on three strongly magnetic metals, the net moment's fall with pressure was within 12% of the measured one in two of them, but three times too small in YFe₂, and in 29 crystals whose d ln m/d ln V was 1 or more, another meta-GGA found no magnetic order in half, and typically differed by a factor of two in the rest."}, "notes": ["The values leave out spin–orbit coupling.", "The remaining notes are on the crystal's structure and ground state.", "r²SCAN can give a metal moments that are too large, or that the real one lacks, and can choose the wrong order."], "caution": "Some of these results are doubtful; see the notes after them.", "structure": {"cell": {"a": 25.859, "b": 4.693, "c": 9.393, "beta": 93.7}, "sites": [["Ba", "4i", 0.1029, 0, 0.5274], ["Ba", "4i", 0.1218, 0, 0.0121], ["Ba", "4i", 0.2622, 0, 0.2889], ["Ba", "4i", 0.4892, 0, 0.7785], ["Pt", "2a", 0, 0, 0], ["In", "4i", 0.3411, 0, 0.7033]], "relaxed_in": "r²SCAN", "starting_structure": "a calculated one from the Alexandria database"}, "values": {"log_moment_slope_with_log_volume": null, "hydrostatic_bulk_modulus_GPa": 11.0}, "ground_state": {"method": "r²SCAN", "program": "dft", "energy_above_hull_meV_per_atom": 62, "magnetic_order": "ferromagnetic", "kind_of_order_is_decided_in_this_method": false}, "notes_on_the_results": {"notes": ["With 2% less and more volume (steps of 0.02 in ln V), and the shape and atoms relaxed, in the same magnetic order, the pressure changes by +0.22 and −0.22 GPa, which is a bulk modulus of 11.0 GPa. Each 1% of volume changes a by 0.23%, b by 0.23% and c by 0.53%, and the angles too.", "The integral of the spin density's size, which is 0.27 μB per atom, changes by −0.55% when squeezed and by −0.45% when stretched. Those make no single slope, as where the spin state changes. The squeezed side alone gives a d ln m/d ln V of 0.28 and the stretched side −0.23, and neither counts as a result.", "Its elastic constants didn't settle whether the structure is mechanically stable, and these results are for it with its symmetry kept.", "The remaining notes are on the crystal's structure and ground state.", "The magnetic order is undecided, since a rougher run with opposed spins, which are slight within the atomic spheres, ended near or below parallel spins and wasn't followed up.", "A distortion to a lower symmetry shifts atoms by up to 0.06 Å, which is averaged out in the structure that is given."]}, "run_times": {"this_property": ["r²SCAN relaxation in a fixed cell, 11 runs (22 atoms, 96 k-points, spin-polarised): from 3.9 min (1 step) to 36 min (5 steps) on 16 vCPUs, summing to 3.4 h."]}}